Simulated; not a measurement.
{"formula": "EuRhIn2", "space_group": "Cmcm", "property": "magnetic moments under pressure", "method": {"name": "r²SCAN, from cells of slightly less and more volume with the shape and atoms relaxed, at 0 K", "program": "dft", "known_error": "In our tests of r²SCAN on three strongly magnetic metals, the net moment's fall with pressure was within 12% of the measured one in two of them, but three times too small in YFe₂, and in 29 crystals whose d ln m/d ln V was 1 or more, another meta-GGA found no magnetic order in half, and typically differed by a factor of two in the rest."}, "notes": ["The remaining notes are on the crystal's structure and ground state.", "r²SCAN puts Eu's filled 4f levels too high, which narrows the gap of a compound of divalent Eu or closes it, and its volume can be 5% too small. It also binds trivalent Eu too weakly, by about 0.6 eV for each Eu atom beyond its usual error, in our test against measurement.", "r²SCAN can choose the wrong magnetic order in a metal."], "caution": "The crystal's structure or ground state is in some doubt; see the notes after the results.", "values": {"log_moment_slope_with_log_volume": 0.05, "hydrostatic_bulk_modulus_GPa": 69.1}, "structure": {"cell": {"a": 4.379, "b": 10.414, "c": 8.023}, "sites": [["Eu", "4c", 0, 0.0625, 0.25], ["Rh", "4c", 0, 0.7848, 0.25], ["In", "8f", 0, 0.3494, 0.052]], "relaxed_in": "r²SCAN", "starting_structure": "a calculated one from the Materials Project"}, "ground_state": {"method": "r²SCAN", "program": "dft", "energy_above_hull_meV_per_atom": 0, "magnetic_order": "ferromagnetic"}, "notes_on_the_results": {"notes": ["With 2% less and more volume (steps of 0.02 in ln V), and the shape and atoms relaxed, in the same magnetic order, the pressure changes by +1.46 and −1.30 GPa, which is a bulk modulus of 69.1 GPa. Each 1% of volume changes a by 0.15%, b by 0.52% and c by 0.33%.", "The integral of the spin density's size, which is 1.81 μB per atom, changes by −0.10% when squeezed and by +0.09% when stretched, so d ln m/d ln V is 0.05. The net moment changes by −0.008 and +0.007 μB per formula unit.", "The remaining notes are on the crystal's structure and ground state.", "Learned potentials relaxed some other structures of this formula and put them higher, and DFT didn't calculate them, so one may still be lower."]}, "run_times": {"this_property": ["r²SCAN relaxation in a fixed cell, 8 runs (8 atoms, 450 k-points, spin-polarised): from 23 s (2 steps) to 40 s (4 steps) on 16 vCPUs, summing to 4.2 min."]}}